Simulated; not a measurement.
{"formula": "LaPd3Zn2", "space_group": "P6/mmm", "property": "optical response and colour of a metal", "method": {"name": "r²SCAN", "program": "dft", "known_error": "In our tests on 21 metals, its reflectance near 633 nm missed the measured one by 4 percentage points in the median, but by 19 to 28 in copper, TiN and AuAl₂, and in an earlier test by 38 in VN."}, "notes": ["The spectrum is that of independent particles, without local fields or spin–orbit coupling. The free electrons' damping isn't calculated, but taken as 0.1 eV. The transitions between bands are smeared by 0.1 eV, and their lifetimes, which would smooth peaks and dips, are left out.", "A reflectance is a flat surface's at normal incidence, and the colour is that of its mirror reflection in daylight. They and ε are means over polarisations. The film is free-standing and has that mean ε, and the sunlight is AM1.5G. The sphere is far smaller than the wavelength, and a value for a range is a mean over photon energy.", "r²SCAN misplaces the f levels of La, so the transitions from or to them are unreliable.", "The lowest plasmon is taken as the first energy at which ε₁ rises through zero with an ε₂ under 2, or under 5 if that zero is sharp. The strongest peak of energy loss can lie far higher. Over 8 eV ε₁ often grazes zero, so the plasmon can be many eV wide, and another zero could have counted. Its energy hasn't been tested against measurement."], "structure": {"cell": {"a": 5.58, "c": 3.999}, "sites": [["La", "1a", 0, 0, 0], ["Pd", "3g", 0.5, 0, 0.5], ["Zn", "2c", "1/3", "2/3", 0]], "relaxed_in": "r²SCAN", "starting_structure": "a calculated one, made by putting other elements into a structure from the Materials Project or the Crystallography Open Database and relaxing it with the learned potential PET-OMat"}, "values": {"unscreened_plasma_energy_of_free_electrons_eV": 4.69, "least_unscreened_plasma_energy_over_polarisations_eV": 3.59, "polarisation_of_plasmon_and_onset": "along c", "lowest_plasmon_eV": 8.22, "interband_onset_eV": null, "reflectance_percent": {"450 nm": 58, "550 nm": 55, "633 nm": 58, "650 nm": 59}, "permittivity_at_633_nm": {"ε1": -4.1, "ε2": 16}, "interband_ε2": {"0.5 eV": 63, "0.75 eV": 50, "1 eV": 28, "1.25 eV": 24, "1.5 eV": 23, "2 eV": 15, "3 eV": 8.9, "5 eV": 6.6}, "plasmonic_quality_−ε1/ε2_at_633_nm": 0.26, "colour_CIELAB": {"L*": 80, "a*": 2, "b*": -1, "C*": 2}, "sunlight_absorbed_by_an_opaque_piece_percent": 37, "daylight_through_a_10_nm_film_percent": 28, "width_of_hyperbolic_range_eV": 0.0, "absorption_of_a_small_sphere_in_water_um2_per_um3": {"400 to 700 nm": 20, "700 to 1350 nm": 4.3}, "mean_interband_ε2_from_800_to_2500_nm": 37}, "ground_state": {"method": "r²SCAN", "program": "dft", "energy_above_hull_meV_per_atom": 0, "magnetic_order": "none"}, "notes_on_the_results": {"notes": ["The free electrons' plasma energy is 4.69 eV (3.6 across c and 6.3 along c). The plasmon is given for light polarised along c, where the crystal conducts best. That polarisation's ε₁ first rises through zero at 3.69 eV, but with an ε₂ of 5.7 that is too damped to count as a plasmon. The lowest zero that is sharp, or has little loss, is the plasmon at 8.22 eV.", "For light polarised along c, the ε₂ of the transitions between bands is already over 1 at 0.3 eV, the lowest energy that is looked at, so no onset is given. A clear window, in which it stays under 1 just above the plasmon, is looked for only where the plasmon lies under 5 eV.", "At 633 nm, by axis, ε is −0.70 + 18i across c and −11 + 11i along c. Depending on the polarisation, it reflects 53% across c and 69% along c, a contrast of 16 points.", "The absorption of a small sphere of it in water has no strong, clear peak between 0.5 and 5 eV, but rises to 80 μm² per μm³ by 5 eV. The sphere's plasmon needs ε₁ near −3.5 and a small ε₂.", "From 7.28 eV to 8 eV, the highest that is looked at, ε₁ is negative for one polarisation and positive for another, and that is the widest of several such stretches. But to count as hyperbolic it has to be larger in size than ε₂ in both, and no such range is 0.05 eV wide. Within that stretch it comes nearest at 7.68 eV, where ε is 0.64 + 2.8i across c and −0.94 + 1.7i along c."]}, "run_times": {"this_property": ["r²SCAN single point with independent-particle optics (6 atoms, 704 k-points, 60 empty bands, k·p interpolation between the k-points): 10 min on 4 vCPUs (AMD EPYC)."]}}